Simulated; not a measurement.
{"formula": "ScInS2", "space_group": "R3m", "property": "spontaneous polarisation and its reversal", "method": {"name": "r²SCAN, with a search for a non-polar structure from which the Berry phase could be followed, at 0 K", "program": "The DFT code, with our own scripts for that search", "known_error": "In our tests on eight crystals a second program repeated the reference's energy within about 4 meV per atom, but those references all had sound paths to their crystals, and lay less than 200 meV per atom above them."}, "notes": ["The reference was relaxed with its symmetry held, and is given with its own axes, origin and order of sites."], "caution": "Some of these results are doubtful; see the notes after them.", "structure": {"cell": {"a": 3.733, "c": 22.582}, "sites": [["Sc", "3a", 0, 0, 0], ["In", "3a", 0, 0, 0.1703], ["S", "3a", 0, 0, 0.396], ["S", "3a", 0, 0, 0.6016]], "relaxed_in": "r²SCAN", "starting_structure": "a calculated one from the Alexandria database"}, "values": {"spontaneous_polarisation_μC_per_cm2": null, "switching_barrier_upper_bound_meV_per_atom": null, "polar_well_depth_upper_bound_meV_per_atom": -7.6, "ideal_switching_field_upper_bound_MV_per_cm": null, "reference_energy_above_the_crystal_meV_per_atom": -7.6, "reference_structure": {"space_group": "R-3m", "cell": {"a": 3.754, "c": 22.289}, "sites": [["Sc", "3a", 0, 0, 0], ["In", "3b", 0, 0, 0.5], ["S", "6c", 0, 0, 0.2691]]}}, "ground_state": {"method": "r²SCAN", "program": "dft", "energy_above_hull_meV_per_atom": 57, "magnetic_order": "none"}, "notes_on_the_results": {"notes": ["No firm polarisation or barrier is given. The reference is a non-polar structure halfway to the reversed crystal, but on the way to it the gap closes, or falls under 0.15 eV, in r²SCAN (whose gaps are usually too narrow). Followed across the little gap that is left, its path gives a polarisation of 7.4 μC/cm² along +c and a barrier of at most 11.7 meV per atom from the crystal's side and 19.2 from that lower structure's, which are too unsure to be given as values. Each atom is taken straight to a nearby place of its kind in the reversed copy, so routes on which a group turns far, and most on which layers slide, aren't tried.", "The reference lies below the crystal, so the crystal is at best metastable.", "The remaining notes are on the crystal's structure and ground state.", "Another structure of this formula, one built by analogy with a form of TlScS₂, in space group P6_3/mmc, lies 15 meV per atom below the crystal.", "At its size, the gap in r²SCAN is typically 20 to 40% too narrow, by our tests, and can be under half the real one."]}, "run_times": {"this_property": ["r²SCAN relaxation, 3 runs (4 atoms): from 4 s (256 k-points, 3 steps) to 7 s (400 k-points, 3 steps) on 4 vCPUs (AMD EPYC), summing to 18 s.", "r²SCAN single point with band energies, 3 runs (4 atoms, 256 k-points): from 4 s (bands at 16 k-points) to 7 s (bands at 154 k-points) on 4 vCPUs (AMD EPYC), summing to 17 s.", "r²SCAN single point with Berry-phase polarisation, 6 runs (4 atoms, 12×12×12 k-mesh): 17 to 81 s each on 4 vCPUs (AMD EPYC), summing to 4.1 min.", "Together these used 19 vCPU-minutes."]}}